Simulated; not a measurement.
{"property": "adsorption energy", "adsorbate": "N2", "adsorbate_name": "nitrogen", "adsorbate_formula": "N2", "surface": "bare hexagonal La₂O₃(0001)", "series": ["Adsorption of light diatomic gases on bare hexagonal La₂O₃(0001), changing the molecule", "Adsorption of N2 on bare oxides, changing the oxide"], "definition": "The energy of the slab with one adsorbate, less those of the relaxed clean slab and the free adsorbate, so that a negative one means binding. It has no zero-point, thermal or spin–orbit term.", "method": "Plane-wave PAW DFT, with a dipole correction and Gaussian smearing of 0.01 eV, extrapolated to none. r²SCAN+rVV10 relaxed the slabs at a cutoff of 570 eV with the Γ point. rev-vdW-DF2, RPBE-D3, HSE06-D3 and ωB97M-V are self-consistent single points on those structures, at 510 eV (570 for ωB97M-V). D3 is the dftd3 library's, with zero damping for RPBE and Becke–Johnson damping for HSE06. The free adsorbate is in a box, at Γ. The DFT code's cutoffs are the middle of a smooth edge, and its single points have its search for lower electronic states. The slab's runs have no spin, and that with the adsorbate was tested for a magnetic state.", "slab": "The slab was cut from the bulk crystal, with 2 layers of five planes, of which the lowest is held. Its back is bare and relaxed. Its cell has 54 O and 36 La, and one adsorbate on one side, which is 0.83 per nm².", "search": "The learned potential PET-MAD with D3 proposed poses from 80 starts and 24 further moves. DFT took a few steps in 11 trials, and went on to relax 5. The search was for the whole molecule, and didn't look for its reactions, whose products may lie much lower. Starts were put in contact, so a barrier may lie between the gas and a structure here.", "known_errors": "Against 25 measured energies of small molecules on bare MgO, TiO₂ and ZnO, r²SCAN+rVV10 passed our check. It missed them by 0.12 eV on average (20% of their mean), always binding too strongly, and changes between like cases by 0.08 eV (23%). The other methods' errors in the energies were 9% in rev-vdW-DF2, 17% in RPBE-D3, 24% in HSE06-D3 and 19% in ωB97M-V. In 76 adsorptions of molecules on silicon and, less often, its oxide and nitride, mostly weak ones, the mean differences from our values corrected to CCSD(T) were 8% (0.05 eV) for r²SCAN+rVV10, 10% for rev-vdW-DF2, 12% for ωB97M-V, 15% for RPBE-D3 and 17% for HSE06-D3. In 70 random cases, two searches that were at least as thorough as this one differed by over 0.05 eV in five (by up to 1.2 eV, or about 50%), and in a sixth only one of them found a minimum with the molecule whole. So a lower structure is missed in a few per cent or more. In 25 cases, 1.3 to 2 times the area moved the energy by 0.02 eV on average (1%), and 0.19 at most. In 27 cases on nine crystalline faces, a slab half as thick again moved it by 0.01 eV on average (1%) and 0.08 at most, but on rutile TiO₂(110) the thickness moved it by up to 0.3 eV (12%).", "adsorption_energy_eV": {"r²SCAN+rVV10": -0.21, "rev-vdW-DF2": -0.18, "RPBE-D3": -0.13, "HSE06-D3": -0.23, "ωB97M-V": -0.2}, "agreement": "The 5 functionals agree on the sign. They span 0.10 eV, or 48% of r²SCAN+rVV10's value.", "in_r²SCAN+rVV10": {"geometry": {"about": "A bond here is a distance within 0.4 Å of the sum of two covalent radii, or 0.3 Å with H.", "binding": "1 of its N is bonded to 1 La of the surface.", "bonds_to_the_surface": {"adsorbate N to surface La (which had bonds to 6 O)": {"ang": [2.94], "bond_index_ICOBI": [0.18]}}, "height_of_its_lowest_N_over_the_outermost_O_ang": 2.35, "its_most_changed_bonds_free_and_adsorbed_ang": {"N–N": [[1.092, 1.092]]}, "largest_move_in_the_slab_but_for_H_ang": {"O": 0.01}, "shortest_distance_to_its_periodic_images_ang": 11.79}, "parts_of_the_energy_eV": {"straining_the_slab": 0.0, "straining_the_adsorbate": 0.0, "joining_the_two_in_those_shapes": -0.21}, "rVV10's_term_within_the_whole_eV": -0.09, "bader_charges_e": {"net_on_the_adsorbate's_atoms": -0.01, "at_its_closest_bonds_before_and_after": {"adsorbate N": [0.0, -0.05], "surface La (which had bonds to 6 O)": [2.09, 2.09]}}, "dipole_of_the_free_adsorbate_debye": 0.0, "shift_of_the_vacuum_level_on_adsorption_eV": -0.06, "vibrations": {"about": "Harmonic and unscaled. The slab is fixed. Modes against the surface are rough, and those under 100 cm⁻¹ aren't listed.", "free_per_cm": [2430], "adsorbed_per_cm": [2426, 147, 146, 102], "change_of_zero_point_energy_on_adsorption_eV": 0.03}, "structure": {"about": "In Å, from the slab's nearest atom, with z along the outward normal.", "cell_ang": [[11.786, 0.0, 0.0], [-5.893, 10.207, 0.0], [0.0, 0.0, 27.0]], "adsorbate": ["N 0.00 -0.02 4.03", "N 0.00 -0.01 2.94"], "nearest_atoms_of_the_slab": ["La 0.00 0.00 0.00", "O 0.00 -2.28 0.58", "O 1.97 1.14 0.58", "O -1.97 1.14 0.58", "La 1.97 -3.40 -0.02", "La -1.97 -3.40 -0.02", "La 3.93 0.00 -0.02", "La -3.93 0.00 -0.02", "La 1.96 3.41 -0.02", "La -1.96 3.41 -0.02"]}}, "orbital_levels_from_the_vacuum_eV": {"about": "A thin slab's edges differ from a thick crystal's, and may be those of either face. An empty level within 1.2 eV of the vacuum is left out.", "r²SCAN+rVV10": {"clean_slab_over_the_whole_zone": {"highest_filled": -5.74, "lowest_empty": -1.34}, "free_adsorbate": {"highest_filled": -10.7, "lowest_empty": -1.54}, "clean_slab_on_the_mesh": {"highest_filled": -5.81, "lowest_empty": -1.34}, "with_the_adsorbate_on_the_mesh": {"highest_filled": -5.75, "lowest_empty": -1.98, "shares_of_those_on_the_adsorbate": [0.0, 0.93]}}, "HSE06": {"clean_slab_over_the_whole_zone": {"highest_filled": -6.36}, "free_adsorbate": {"highest_filled": -11.78}, "clean_slab_on_the_mesh": {"highest_filled": -6.44}, "with_the_adsorbate_on_the_mesh": {"highest_filled": -6.37, "lowest_empty": -1.32, "shares_of_those_on_the_adsorbate": [0.0, 0.91]}}}, "runs_below": "They are those on the slab with its adsorbate, and any that ran out of memory. The references' had like inputs, and are left out with their warnings. The first steps were stopped after six on purpose, which the DFT code can call a failure.", "run_times": ["search for poses with the learned potential PET-MAD-S 1.6.0 and D3 (92 atoms): 663 s on 16 vCPUs (AMD EPYC).", "r²SCAN+rVV10 first steps from several poses in the DFT code, 3 runs (92 atoms): 236 to 370 s each on 8 vCPUs (AMD EPYC, Intel Xeon).", "r²SCAN+rVV10 relaxation, 4 runs (92 atoms): 109 to 344 s each on 8 vCPUs (AMD EPYC, Intel Xeon).", "r²SCAN+rVV10 forces at displaced structures, for vibrations, in the DFT code (92 atoms): 652 s on 8 vCPUs (Intel Xeon).", "r²SCAN+rVV10 single point (92 atoms): 248 s on 8 vCPUs (Intel Xeon).", "rev-vdW-DF2 and RPBE single points (92 atoms): 66 s on 8 vCPUs (AMD EPYC).", "HSE06 single point (92 atoms): 516 s on 8 vCPUs (Intel Xeon).", "ωB97M-V single point (92 atoms): 1,429 s on 8 vCPUs (AMD EPYC)."]}